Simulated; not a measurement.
{"case": "P in place of Ge or Si at the interface of SiO₂ on Si₀.₅Ge₀.₅(001)", "method": "The results below are calculated by density functional theory, and not measured. Each follows the name of its functional. The learned potential PET-MAD relaxed 353 starting structures. From its lowest and displacements of the best, r²SCAN in our DFT code (PAW, 500 eV, Gaussian smearing of 0.1 eV) relaxed 30 to 0.02 eV/Å on a shifted 3×3 k-mesh, and gave the listed sites' values on 5×5. The slab has a dipole correction. Its two ends are held, at the distance that PET-MAD's relaxation or else the clean cell gave, unless r²SCAN's stress across it was over 0.3 GPa and so reset that. HSE06, also in our DFT code, ran on the whole cell at r²SCAN's structures. Its value is its difference from r²SCAN on 2×2, added to r²SCAN's. Taking that on 2×2 with another shift instead moves the energies and shifts that are given by up to 0.12 eV. For the lower density, only each region's lowest site, and any undistorted rival of a distorted one, were relaxed again by r²SCAN in a wider cell, with spin where they had it and values on 3×3. The meshes leave a change of under about 0.03 eV between the densities unresolved. A site has spin only where a moment is given, but HSE06 also allows it on the others that have no wide gap. Nothing has spin–orbit coupling.", "check_against_measurements": "This method failed its check against measurements: at Si/SiO₂, r²SCAN missed six segregation energies from silicon's interior by 0.46 eV (root mean square), binding all five donors and acceptors 0.4 to 0.5 eV too weakly, and HSE06 did no better. Four energies that involve the oxide's interior put the dopant 2.5 to 4.6 eV too high there, and five potential steps missed measured changes in the band offset, mostly at unknown densities of dopant, by 1.06 eV, against 0.64 eV for guessing no change. No measurement tested the offsets themselves, which site is lowest, or any interface but SiO₂ on Si and on SiC.", "numerical_checks": "In 13 cases at insulators, r²SCAN single points in VASP came within 0.06 eV of our DFT code's for one segregation energy each and any shift, and a finer k-mesh moved those by up to 0.03 eV. A longer search found one lower site for that energy, of N by 0.18 eV, and a form of Se in Si that only a dense sheet can take.", "limits": "This is one ordered interface at 0 K, with one dopant atom in each cell. It has no steps, dislocations, vacancies, clusters or second phases, which can dominate a real sample, and nothing tests whether so much of the dopant would dissolve.", "interface": "Calculated figures here are r²SCAN's, unless another method is named. The slab has 30 Å of Si₀.₅Ge₀.₅(001), at r²SCAN's lattice constant (a = 5.549 Å), under 16 Å of SiO₂. The Si₀.₅Ge₀.₅ is an ordered stand-in for the random alloy, in which every atom has two Ge and two Si neighbours. Its top plane was made of pure Si, so that no Ge bonds to O. The oxide is one small network of SiO₄ tetrahedra, of about 2.2 g/cm³ on average, which stands in for the glass but repeats with the cell. The middle of its widest cage is about 3.0 Å from the nearest atom. No bond dangles, and hydrogen closes both outer faces. The cell has four Si atoms that bond both to O and to the semiconductor, with which they are counted. They lie in one plane, and each has two O neighbours. Two O atoms each bridge two of them. It is from 144 networks that were annealed by switching bonds under a model of springs. Of the denser ones, the learned potential PET-MAD picked and annealed four of low energy, and r²SCAN's energies chose among those. A real interface has many local structures, and this is only one. It was relaxed in r²SCAN with its top free, and its outer atoms at both ends are held from then on. Two dozen coolings of 3 ps with PET-MAD, which began at 700 to 1900 K, all returned to it.", "definitions": "The segregation energy is that of the cell with P on the lowest site found at the interface, less that with it on the lowest found in one side's interior, both in place of Ge or Si. It is negative where the dopant prefers the interface, which reaches from about 3.9 Å under the boundary to 3.4 Å over it. The boundary is the height at which Si₀.₅Ge₀.₅, below, meets SiO₂. The energies in sites count from that lowest site at the interface. Every cell is neutral and has one dopant, so in an interior too the dopants form a sheet. Its carriers can pass to the other side, 1 to 2 nm away, so that reference isn't a bulk crystal's at a set Fermi level. The shift, or potential step, is the rise that the dopant gives to the bands of SiO₂ against those of Si₀.₅Ge₀.₅, from the electrostatic potential at each side's deep atoms. P was also tried in place of O or as an interstitial, with DFT only where the potential put that near the lowest. Sites that replace different atoms are compared at the chemical potentials that the crystals Si, Ge and SiO₂ set, which is the oxygen-poor limit, with silica or germania in the quartz form.", "warnings": ["Some of these results are doubtful; see the notes after them."], "dopant_density_in_1e14_per_cm2": 1.62, "segregation_energy_eV": {"from the interior of Si₀.₅Ge₀.₅": {"r2SCAN": -0.25, "HSE06": -0.25}, "from the interior of SiO₂": {"r2SCAN": null, "HSE06": null}}, "potential_step_eV": {"r2SCAN": -0.49, "HSE06": -0.5}, "lowest_site_at_the_interface": {"relaxed_in": "r2SCAN", "place": "the second atomic layer of Si₀.₅Ge₀.₅", "sort": "in place of Ge", "height_over_the_boundary_A": -1.9, "neighbours": "3 Si at 2.29 to 2.31 Å and 1 Ge at 2.47 Å", "replaces_atom": 6}, "partition_energy_eV": {"inside SiO₂ less inside Si₀.₅Ge₀.₅": {"r2SCAN": null, "HSE06": null}}, "at_a_lower_density_in_r2SCAN": {"dopant_density_in_1e14_per_cm2": 0.81, "segregation_energy_eV": {"from the interior of Si₀.₅Ge₀.₅": -0.28, "from the interior of SiO₂": null}, "potential_step_eV": -0.4, "neighbours_at_the_interface": "3 Si at 2.31 to 2.32 Å and 1 Ge at 2.45 Å"}, "sites": [{"relaxed_in": "r2SCAN", "place": "the interior of Si₀.₅Ge₀.₅", "sort": "in place of Si", "height_over_the_boundary_A": -14.3, "neighbours": "2 Si at 2.35 Å and 2 Ge at 2.44 Å", "replaces_atom": 42, "counts_as_the_interface": false, "energy_eV": {"r2SCAN": 0.34}}, {"relaxed_in": "r2SCAN", "place": "the interior of Si₀.₅Ge₀.₅", "sort": "in place of Ge", "height_over_the_boundary_A": -12.9, "neighbours": "2 Si at 2.35 to 2.36 Å and 2 Ge at 2.44 to 2.45 Å", "replaces_atom": 38, "counts_as_the_interface": false, "energy_eV": {"r2SCAN": 0.25, "HSE06": 0.25}}, {"relaxed_in": "r2SCAN", "place": "the sixth atomic layer of Si₀.₅Ge₀.₅", "sort": "in place of Ge", "height_over_the_boundary_A": -7.4, "neighbours": "2 Si at 2.34 Å and 2 Ge at 2.42 to 2.46 Å", "replaces_atom": 23, "counts_as_the_interface": false, "energy_eV": {"r2SCAN": 0.26}, "raises_the_upper_ends_levels_against_the_lowers_by_eV": {"r2SCAN": -0.23}}, {"relaxed_in": "r2SCAN", "place": "the third atomic layer of Si₀.₅Ge₀.₅", "sort": "in place of Ge", "height_over_the_boundary_A": -3.2, "neighbours": "2 Si at 2.35 to 2.37 Å and 2 Ge at 2.40 to 2.45 Å", "replaces_atom": 11, "counts_as_the_interface": true, "energy_eV": {"r2SCAN": 0.32}, "potential_step_eV": {"r2SCAN": -0.34}}, {"relaxed_in": "r2SCAN", "place": "the second atomic layer of Si₀.₅Ge₀.₅", "sort": "in place of Ge", "height_over_the_boundary_A": -1.9, "neighbours": "3 Si at 2.29 to 2.31 Å and 1 Ge at 2.47 Å", "replaces_atom": 6, "counts_as_the_interface": true, "energy_eV": {"r2SCAN": 0.0, "HSE06": 0.0}, "potential_step_eV": {"r2SCAN": -0.49, "HSE06": -0.5}}, {"relaxed_in": "r2SCAN", "place": "the second atomic layer of Si₀.₅Ge₀.₅", "sort": "in place of Ge", "height_over_the_boundary_A": -1.9, "neighbours": "3 Si at 2.31 to 2.33 Å and 1 Ge at 2.42 Å", "replaces_atom": 7, "counts_as_the_interface": true, "energy_eV": {"r2SCAN": 0.06, "HSE06": 0.07}, "potential_step_eV": {"r2SCAN": -0.5, "HSE06": -0.58}}, {"relaxed_in": "r2SCAN", "place": "the second atomic layer of Si₀.₅Ge₀.₅", "sort": "in place of Si", "height_over_the_boundary_A": -1.8, "neighbours": "3 Si at 2.31 to 2.33 Å and 1 Ge at 2.50 Å", "replaces_atom": 5, "counts_as_the_interface": true, "energy_eV": {"r2SCAN": 0.18}, "potential_step_eV": {"r2SCAN": -0.58}}, {"relaxed_in": "r2SCAN", "place": "the second atomic layer of Si₀.₅Ge₀.₅", "sort": "in place of Si", "height_over_the_boundary_A": -1.8, "neighbours": "3 Si at 2.33 to 2.36 Å and 1 Ge at 2.48 Å", "replaces_atom": 8, "counts_as_the_interface": true, "energy_eV": {"r2SCAN": 0.25}, "potential_step_eV": {"r2SCAN": -0.58}}, {"relaxed_in": "r2SCAN", "place": "the first atomic layer of Si₀.₅Ge₀.₅", "sort": "in place of Si", "height_over_the_boundary_A": -0.7, "neighbours": "2 O at 1.59 to 1.60 Å, 1 Si at 2.32 Å and 1 Ge at 2.37 Å", "replaces_atom": 2, "counts_as_the_interface": true, "energy_eV": {"r2SCAN": 2.13}, "potential_step_eV": {"r2SCAN": -0.81}}, {"relaxed_in": "r2SCAN", "place": "the interior of SiO₂", "sort": "in place of Si", "height_over_the_boundary_A": 7.0, "neighbours": "4 O at 1.58 to 1.71 Å", "replaces_atom": 101, "moment_muB": {"r2SCAN": 1.0}, "counts_as_the_interface": false, "energy_eV": {"r2SCAN": 4.64, "HSE06": 4.49}, "raises_the_upper_ends_levels_against_the_lowers_by_eV": {"r2SCAN": -0.11}}, {"relaxed_in": "r2SCAN", "place": "the interior of SiO₂", "sort": "in place of O", "height_over_the_boundary_A": 7.9, "neighbours": "2 Si at 2.22 to 2.23 Å", "replaces_atom": 124, "moved_off_that_site_A": 0.9, "moment_muB": {"r2SCAN": 1.0}, "counts_as_the_interface": false, "energy_eV": {"r2SCAN": 1.0}}], "change_in_an_electrons_potential_energy": {"about": "In r²SCAN, with the dopant on that lowest site: the median over the other atoms in slices of 4 Å, against the deep atoms of Si₀.₅Ge₀.₅.", "height_over_the_boundary_A": [-29, -25, -22, -18, -14, -10, -6, -2, 2, 6, 10, 14], "eV": [0.01, 0.01, 0.0, -0.01, -0.03, -0.09, -0.21, -0.41, -0.5, -0.49, -0.49, -0.49]}, "why_null": ["For r²SCAN's segregation energy from SiO₂, HSE06's segregation energy from SiO₂, r²SCAN's partition energy, HSE06's partition energy and the lower density's energy from SiO₂: such values for the interior of SiO₂ missed measurements by 2.5 eV or more, so the calculated energies in the oxide are given only in sites."], "structures": {"about": "Cartesian positions in Å, both relaxed in r²SCAN. The doped one has the lowest site at the interface, and began from PET-MAD's relaxed structure. Atoms count from 1.", "cell": [[7.8476, 0.0, 0.0], [0.0, 7.8476, 0.0], [0.0, 0.0, 60.2923]], "boundary_z": 37.01, "held_atoms": [81, 82, 83, 84, 85, 86, 87, 88, 89, 90, 91, 92, 93, 94, 95, 96, 100, 104, 105, 116, 118, 119, 120, 121, 128, 129, 136, 147, 151, 164], "clean": ["Si 3.935 1.485 36.465", "Si 3.934 6.178 36.492", "Si 0.022 1.631 36.516", "Si 7.799 6.354 36.513", "Si 5.907 1.876 35.210", "Ge 5.880 5.977 35.155", "Ge 1.969 1.931 35.192", "Si 1.937 5.871 35.258", "Ge 5.925 3.896 33.881", "Si 5.856 0.029 33.719", "Ge 1.991 7.792 33.775", "Si 1.926 3.933 33.876", "Ge 3.903 3.900 32.489", "Si 3.929 0.024 32.372", "Ge 7.838 7.802 32.385", "Si 0.021 3.930 32.461", "Si 3.930 1.968 31.041", "Ge 3.905 5.878 31.046", "Ge 7.832 1.985 31.045", "Si 0.022 5.831 31.035", "Si 5.863 1.946 29.663", "Ge 5.907 5.883 29.653", "Ge 1.979 1.999 29.646", "Si 1.946 5.841 29.654", "Ge 5.908 3.891 28.256", "Si 5.863 0.013 28.283", "Ge 1.985 7.820 28.283", "Si 1.940 3.941 28.245", "Ge 3.904 3.894 26.869", "Si 3.944 0.013 26.889", "Ge 7.826 7.821 26.893", "Si 0.017 3.939 26.867", "Si 3.944 1.930 25.491", "Ge 3.903 5.905 25.492", "Ge 7.826 1.972 25.492", "Si 0.017 5.866 25.491", "Si 5.866 1.933 24.104", "Ge 5.906 5.907 24.102", "Ge 1.983 1.974 24.104", "Si 1.941 5.864 24.106", "Ge 5.907 3.897 22.720", "Si 5.865 0.016 22.711", "Ge 1.983 7.820 22.713", "Si 1.941 3.939 22.720", "Ge 3.901 3.898 21.332", "Si 3.943 0.016 21.325", "Ge 7.826 7.822 21.326", "Si 0.019 3.939 21.331", "Si 3.942 1.939 19.941", "Ge 3.902 5.902 19.941", "Ge 7.826 1.980 19.941", "Si 0.019 5.861 19.941", "Si 5.865 1.939 18.554", "Ge 5.906 5.903 18.552", "Ge 1.982 1.981 18.552", "Si 1.941 5.862 18.554", "Ge 5.907 3.898 17.164", "Si 5.864 0.017 17.167", "Ge 1.983 7.822 17.166", "Si 1.940 3.941 17.165", "Ge 3.901 3.900 15.779", "Si 3.943 0.017 15.777", "Ge 7.824 7.824 15.780", "Si 0.019 3.941 15.776", "Si 3.941 1.941 14.391", "Ge 3.903 5.904 14.390", "Ge 7.827 1.979 14.390", "Si 0.017 5.865 14.391", "Si 5.864 1.942 13.008", "Ge 5.907 5.904 12.999", "Ge 1.983 1.980 12.999", "Si 1.940 5.866 13.008", "Ge 5.915 3.896 11.613", "Si 5.855 0.023 11.621", "Ge 1.991 7.820 11.613", "Si 1.932 3.947 11.621", "Ge 3.897 3.902 10.248", "Si 3.947 0.019 10.216", "Ge 7.821 7.825 10.248", "Si 0.023 3.943 10.216", "Si 3.924 1.962 8.850", "Ge 3.924 5.886 8.850", "Ge 0.000 1.962 8.850", "Si 0.000 5.886 8.850", "Si 5.886 1.962 7.463", "Ge 5.886 5.886 7.463", "Ge 1.962 1.962 7.463", "Si 1.962 5.886 7.463", "H 5.886 0.808 6.528", "H 5.886 3.116 6.528", "H 5.886 4.697 6.500", "H 5.886 7.075 6.500", "H 1.962 3.151 6.500", "H 1.962 0.773 6.500", "H 1.962 7.040 6.528", "H 1.962 4.732 6.528", "Si 3.317 4.917 39.231", "Si 2.543 6.625 47.849", "Si 4.702 6.402 43.521", "Si 1.276 5.886 52.466", "Si 2.407 2.810 44.075", "Si 6.101 1.882 45.882", "Si 5.127 5.834 49.516", "Si 1.563 0.877 51.573", "Si 4.183 4.765 52.261", "Si 7.362 7.456 44.523", "Si 4.293 2.177 39.441", "Si 2.154 5.763 45.045", "Si 3.389 7.517 41.107", "Si 3.296 1.524 46.653", "Si 0.172 6.763 49.862", "Si 5.273 3.320 43.318", "Si 0.854 0.900 42.207", "Si 5.178 2.858 48.457", "Si 0.302 4.100 38.575", "Si 4.535 1.782 51.199", "Si 6.879 2.539 40.665", "H 0.487 5.499 53.637", "H 5.272 0.819 52.019", "H 4.815 5.151 53.525", "H 0.978 2.011 52.295", "O 3.849 2.551 43.381", "O 1.325 2.146 43.108", "O 6.036 3.032 44.728", "O 1.849 4.416 38.824", "O 2.557 5.582 46.606", "O 3.882 6.501 48.743", "O 3.007 1.284 50.965", "O 4.755 5.722 51.084", "O 6.176 2.803 42.092", "O 2.504 0.290 47.296", "O 5.855 1.844 39.630", "O 2.329 2.160 45.544", "O 5.380 4.380 48.894", "O 4.597 7.319 42.179", "O 0.367 5.742 51.118", "O 0.260 1.508 40.841", "O 7.404 3.920 40.001", "O 7.552 0.121 43.010", "O 7.289 0.845 45.562", "O 0.726 6.501 44.964", "O 0.561 0.410 50.374", "O 3.892 2.276 37.886", "O 5.930 6.730 44.507", "O 3.322 6.622 44.335", "O 2.057 4.368 44.255", "O 1.745 7.447 52.578", "O 3.289 6.204 40.185", "O 1.200 6.335 48.694", "O 6.322 2.523 47.353", "O 2.573 4.925 52.368", "O 7.542 5.377 37.798", "O 0.031 0.067 37.059", "O 2.003 7.670 41.910", "O 5.282 1.914 49.764", "O 6.485 6.703 49.354", "O 0.110 2.722 37.735", "O 4.013 3.675 40.016", "O 3.507 1.010 40.217", "O 4.687 1.076 45.939", "O 4.097 5.304 37.863", "O 3.887 7.760 36.923", "O 4.933 4.870 43.086", "O 4.521 3.218 51.947", "O 3.714 2.624 47.778"], "doped": ["Si 3.917 1.498 36.474", "Si 3.948 6.199 36.434", "Si 0.037 1.612 36.537", "Si 7.784 6.339 36.460", "Si 5.907 1.903 35.294", "P 5.882 6.081 35.183", "Ge 1.962 1.925 35.203", "Si 1.933 5.873 35.230", "Ge 5.930 3.936 33.954", "Si 5.861 0.064 33.814", "Ge 1.990 7.803 33.782", "Si 1.923 3.928 33.906", "Ge 3.902 3.925 32.546", "Si 3.953 0.022 32.428", "Ge 7.817 7.799 32.435", "Si 0.026 3.967 32.509", "Si 3.962 1.981 31.118", "Ge 3.917 5.889 31.091", "Ge 7.807 2.006 31.119", "Si 0.019 5.840 31.073", "Si 5.865 1.957 29.711", "Ge 5.910 5.889 29.690", "Ge 1.984 2.004 29.738", "Si 1.951 5.856 29.708", "Ge 5.911 3.895 28.297", "Si 5.866 0.025 28.331", "Ge 1.993 7.835 28.341", "Si 1.944 3.944 28.319", "Ge 3.900 3.898 26.922", "Si 3.946 0.024 26.938", "Ge 7.833 7.830 26.944", "Si 0.029 3.943 26.922", "Si 3.947 1.937 25.538", "Ge 3.904 5.912 25.545", "Ge 7.832 1.979 25.540", "Si 0.026 5.871 25.546", "Si 5.870 1.939 24.151", "Ge 5.912 5.910 24.155", "Ge 1.988 1.980 24.147", "Si 1.945 5.869 24.153", "Ge 5.912 3.902 22.764", "Si 5.869 0.020 22.760", "Ge 1.987 7.824 22.756", "Si 1.945 3.945 22.764", "Ge 3.905 3.902 21.373", "Si 3.948 0.019 21.369", "Ge 7.828 7.825 21.369", "Si 0.024 3.944 21.372", "Si 3.947 1.942 19.981", "Ge 3.905 5.906 19.980", "Ge 7.829 1.984 19.980", "Si 0.022 5.864 19.980", "Si 5.868 1.942 18.591", "Ge 5.910 5.906 18.589", "Ge 1.986 1.983 18.590", "Si 1.944 5.865 18.590", "Ge 5.910 3.901 17.198", "Si 5.867 0.021 17.201", "Ge 1.986 7.825 17.199", "Si 1.943 3.944 17.200", "Ge 3.903 3.902 15.810", "Si 3.946 0.019 15.808", "Ge 7.827 7.826 15.811", "Si 0.022 3.943 15.808", "Si 3.943 1.943 14.420", "Ge 3.905 5.906 14.418", "Ge 7.829 1.981 14.418", "Si 0.019 5.867 14.420", "Si 5.865 1.943 13.033", "Ge 5.909 5.905 13.025", "Ge 1.985 1.981 13.024", "Si 1.942 5.867 13.033", "Ge 5.916 3.897 11.636", "Si 5.857 0.024 11.644", "Ge 1.993 7.821 11.636", "Si 1.933 3.948 11.644", "Ge 3.898 3.902 10.268", "Si 3.948 0.020 10.236", "Ge 7.822 7.826 10.268", "Si 0.024 3.943 10.236", "Si 3.924 1.962 8.867", "Ge 3.924 5.886 8.867", "Ge 0.000 1.962 8.867", "Si 0.000 5.886 8.867", "Si 5.886 1.962 7.480", "Ge 5.886 5.886 7.480", "Ge 1.962 1.962 7.480", "Si 1.962 5.886 7.480", "H 5.886 0.808 6.545", "H 5.886 3.116 6.545", "H 5.886 4.697 6.517", "H 5.886 7.075 6.517", "H 1.962 3.151 6.517", "H 1.962 0.773 6.517", "H 1.962 7.040 6.545", "H 1.962 4.732 6.545", "Si 3.337 4.986 39.149", "Si 2.543 6.620 47.840", "Si 4.689 6.412 43.516", "Si 1.276 5.886 52.466", "Si 2.424 2.802 44.054", "Si 6.113 1.885 45.874", "Si 5.126 5.829 49.514", "Si 1.563 0.877 51.573", "Si 4.183 4.765 52.261", "Si 7.361 7.459 44.509", "Si 4.275 2.236 39.447", "Si 2.144 5.755 45.032", "Si 3.394 7.549 41.081", "Si 3.304 1.520 46.639", "Si 0.172 6.763 49.861", "Si 5.291 3.333 43.311", "Si 0.855 0.891 42.175", "Si 5.180 2.853 48.452", "Si 0.320 4.107 38.530", "Si 4.535 1.782 51.199", "Si 6.895 2.581 40.643", "H 0.487 5.499 53.637", "H 5.272 0.819 52.019", "H 4.815 5.151 53.525", "H 0.978 2.011 52.295", "O 3.874 2.552 43.372", "O 1.361 2.127 43.073", "O 6.057 3.035 44.718", "O 1.842 4.566 38.734", "O 2.543 5.577 46.596", "O 3.881 6.489 48.735", "O 3.007 1.284 50.965", "O 4.755 5.722 51.084", "O 6.197 2.852 42.073", "O 2.515 0.284 47.282", "O 5.846 1.928 39.604", "O 2.339 2.150 45.524", "O 5.382 4.374 48.895", "O 4.579 7.319 42.169", "O 0.367 5.742 51.118", "O 0.245 1.515 40.822", "O 7.459 3.952 39.980", "O 7.554 0.129 42.998", "O 7.301 0.846 45.553", "O 0.712 6.485 44.943", "O 0.560 0.410 50.374", "O 3.826 2.266 37.906", "O 5.919 6.753 44.495", "O 3.308 6.627 44.329", "O 2.063 4.358 44.240", "O 1.745 7.447 52.578", "O 3.356 6.303 40.065", "O 1.200 6.341 48.690", "O 6.326 2.521 47.349", "O 2.573 4.925 52.368", "O 7.463 5.286 37.667", "O 0.007 0.027 37.047", "O 1.979 7.638 41.849", "O 5.279 1.910 49.761", "O 6.485 6.700 49.353", "O 0.195 2.670 37.784", "O 3.979 3.746 39.979", "O 3.514 1.099 40.287", "O 4.698 1.080 45.926", "O 4.156 5.291 37.775", "O 3.895 7.758 36.902", "O 4.929 4.879 43.093", "O 4.521 3.218 51.947", "O 3.719 2.620 47.766"]}, "notes_on_the_results": {"warnings": ["The doped cell has a partly filled band. So its step includes the band bending in Si₀.₅Ge₀.₅ by any carriers that balance the dopant's charge, and isn't a change in the band offset."]}, "run_times": ["r²SCAN relaxation in our DFT code, 33 runs (165 to 330 atoms): 161 to 2,205 s each on 16 vCPUs (AMD EPYC).", "search of the dopant's sites with the learned potential PET-MAD (165 atoms): 860 s on 16 vCPUs (AMD EPYC).", "r²SCAN single point in our DFT code, 32 runs (2 to 165 atoms): 6 to 419 s each on 16 vCPUs (AMD EPYC).", "r²SCAN single point in our DFT code, 5 runs (165 to 330 atoms): 165 to 376 s each on 32 vCPUs (AMD EPYC).", "HSE06 single point in our DFT code, 4 runs (2 to 165 atoms): 6 to 212 s each on 16 vCPUs (AMD EPYC).", "HSE06 single point in our DFT code, 9 runs (165 atoms): 200 to 495 s each on 32 vCPUs (AMD EPYC).", "r²SCAN relaxation in our DFT code, 3 runs (330 atoms): 287 to 2,006 s each on 32 vCPUs (AMD EPYC).", "r²SCAN single point in our DFT code (330 atoms): 548 s on 60 vCPUs (AMD EPYC).", "r²SCAN band edges of a bulk crystal in our DFT code, 2 runs (8 atoms): 5 to 12 s each on 16 vCPUs (AMD EPYC).", "HSE06 band edges of a bulk crystal in our DFT code (8 atoms): 25 s on 16 vCPUs (AMD EPYC)."]}